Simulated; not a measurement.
{"sort": "surface group's replacement", "process": "Steps of this sort occur in a surface's treatment before or during atomic layer deposition. These molecules and this surface are one of many combinations that were calculated for comparison, and need not be a working process.", "equation": "OH* + NH₃ → NH₂* + H₂O", "notation": "A star marks what is bound to the surface.", "molecules": ["NH₃, ammonia", "H₂O, water"], "series": [{"series": "on several surfaces: NH₃ replaces a surface OH with NH₂, releasing H₂O", "what_changes": "the surface"}, {"what_changes": "the molecule HY", "here": "NH₃"}], "method": {"slab": "The slab was cut from the bulk crystal, with 4 Al–O₃–Al layers, of which the lowest is held. Each outer Al was replaced by three H. Its back is bare and relaxed. The cell has r²SCAN+rVV10's own lattice constants. For this record DFT relaxed all but the 35 held atoms of the slab's 154 (Al₄₉H₂₁O₈₄), in a periodic cell of 12.58 by 12.58 Å at 120° (1.37 nm²) that is 25 Å high. Any DFT that went into making the slab beforehand, as for its lattice constants, was done in our DFT code, another plane-wave PAW code.", "dft": "Plane-wave PAW DFT in VASP 6.6.1, with a cutoff of 500 eV, the Γ point alone, Gaussian smearing of 0.01 eV and a dipole correction. Each gas is one molecule in a box, at the same cutoff. The PAW datasets are VASP's Al, H_GW, N_GW_new and O_GW_new, whose projectors are applied in real space on slabs. Structures were converged on r²SCAN+rVV10's own forces, to 0.03 eV/Å unless a doubt says otherwise, by our optimiser, in which a learned potential only chooses the next point, or for some of this step's minima by a preconditioned L-BFGS on DFT's forces alone. Each energy is then a single point from a fresh start, with its total moment held at a whole number. Where a closed shell on a slab had orbitals that polarise easily, or a narrow gap, a start with opposed moments was tried too, and a triplet if that won, if the gap was narrow or, in r²SCAN+rVV10, if one atom had filled and empty levels close together. A molecule with a small gap was tried at other total moments. Other methods began from r²SCAN+rVV10's moments, and on a slab kept an open shell's total. The lowest state is given, and that search can miss a lower one. The values in HSE06-D3(BJ), rev-vdW-DF2 and RPBE are such single points on r²SCAN+rVV10's structures, and not those methods' own minima or saddles. RPBE has no dispersion term, so can put a state that dispersion binds, as it does a large adsorbed molecule, far too high. Short launches in RPBE start each run, seed its spins, and print the charges of r²SCAN+rVV10's orbitals, which they then hold still. Their energies and forces, of which VASP can warn, aren't used.", "search": "Paths were searched with the potential PET-MAD (PET-MAD-S 1.6, learned from r²SCAN without spin), with D3(BJ) added. From 8 choices of reacting atoms it relaxed 193 poses with the bonds half made, tried to climb from 27 of them to saddles, and drove the bonds from 20 other starts, and found 12 paths, repeats included. The choices were of these sorts: in place of an OH bonded to two Al, with the molecule's hydrogen going straight to the OH; in place of an OH bonded to two Al, with the molecule's proton passed on by an OH bonded to two Al. A second learned potential made 140 further searches for saddles and relaxed 200 poses of the adsorbed gas. The path that is given began as the second potential's proposal. 7 of the lowest paths were then tried in DFT. The record gives one that runs downhill from the gas if there is one, and otherwise the lowest, preferring those without side reactions. Each saddle has a negative curvature in DFT, and was followed down on both sides. A lower path, or another reaction altogether, may exist. Any barrier between the gas and the path's start wasn't searched for in DFT.", "zero_point_terms": "They are harmonic, from the vibrations of 17 atoms at and around the reacting bonds, with all the others held. Each is for r²SCAN+rVV10's own states, and needn't suit a method whose value is between others. DFT's are from central differences of 0.03 Å, which soften the turning of an X–H, so that a free H₂'s or HF's reads up to about 200i cm⁻¹. "}, "known_errors": ["This sort of step hasn't been checked against measurements. Where 17 of our saddles' energies from the gas were set against experiments, mostly for small molecules on silicon and metals, r²SCAN+rVV10 was off by 0.38 eV on average (70% of their mean size), and too low in 16. On the same structures the error was 0.30 eV (55%) in rev-vdW-DF2, 0.28 eV (51%) in RPBE. These checks, and any counts of repeated searches, are from calculations in our DFT code, another code. On our DFT code's structures for 81 cases, VASP's barriers and energies differed from that code's by a mean 0.016 eV in r²SCAN+rVV10 (1.4% of their mean size), by 0.009 eV or less in HSE06-D3(BJ) and RPBE (under 1%), and by 0.031 eV in rev-vdW-DF2 (3%). In the 38 quickest of 64 cases that were repeated whole, r²SCAN+rVV10's values differed by a median 0.013 eV (1%). But three of those searches ended with another path or site, and had values up to fourfold, or 1.5 eV, apart.", "In 97 random steps of this kind, searched with one potential, a second search with twice the tries found a path more than 0.1 eV lower, or one with no barrier, in 16, where barriers averaged 0.9 eV. Three slower ones hadn't ended, and neither search can find a mechanism that wasn't among its routes.", "In our DFT code, a finer k-mesh moved barriers and reaction energies by under 0.01 eV on average (under 1%), and by 0.17 eV at most.", "Energies are electronic ones, extrapolated to no smearing, with no zero-point, thermal or entropy terms and no spin–orbit coupling. They hold for this slab and coverage, and the slab's size wasn't varied for this case."], "doubts": ["Some of these results are doubtful; see the notes after them."], "reacting_bonds": {"site_and_mechanism": "in place of an OH bonded to two Al, with the molecule's hydrogen going straight to the OH", "bonds_to_form": ["H156–O114", "Al110–N155"], "bonds_to_break": ["N155–H156"], "bonds_free_to_break_or_stay": ["Al100–O114", "Al110–O114"]}, "outcome": "One saddle was found on the path. The path's largest rise is from the adsorbed complex to the products apart.", "values": [{"quantity": "barrier"}, {"quantity": "saddle's energy from the gas"}, {"quantity": "reverse barrier"}, {"quantity": "largest rise"}, {"quantity": "adsorption energy", "definition": "The energy of the adsorbed complex less that of the reactants apart. It's negative where the gas binds, before it reacts. Places near the reacting sites were searched, and DFT also began from the lowest pose of a separate search over the whole face.", "eV": {"r²SCAN+rVV10": -0.56, "HSE06-D3(BJ)": -0.56, "rev-vdW-DF2": -0.52, "RPBE": -0.08}, "agreement": "The slab's 3 methods with dispersion agree on the sign, and span 0.04 eV, or 7% of r²SCAN+rVV10's value. RPBE, without dispersion, has the same sign as r²SCAN+rVV10.", "zero_point_term_to_add_eV": {"r²SCAN+rVV10": 0.08}}, {"quantity": "reaction energy"}, {"quantity": "reaction energy to the lowest product found"}, {"quantity": "reaction energy before anything leaves"}, {"quantity": "desorption energy of what leaves"}], "notes": ["HSE06-D3(BJ)'s exact exchange is on VASP's coarser grid (PRECFOCK = Fast). "], "states": {"about": "All of these are r²SCAN+rVV10's, unless a key names another method. An atom's number is its place in the cell, and a bonded neighbour is any atom within about 1.3 times the sum of the covalent radii, which at a saddle can be a mere contact. Energies count from the surface before the step, with any arriving gas far away. An imaginary wavenumber is from DFT's curvature along a direction that the optimiser's model gave, so its size is roughly a lower limit. Stiff vibrations are the harmonic ones above 1300 cm⁻¹, of the atoms around the reacting bonds alone. A slab's gap and edges are those of the whole thin slab at its k-points, surface states and underside included, so they aren't the material's own. Where a molecule has no bound empty level, its LUMO is a state of its box. The dipole is the whole cell's, and is positive where its positive end is on top. Bader's charges are from VASP's smooth valence density, in basins that critic2 found, and in tests lay up to 0.23 e from those of our DFT code (about 6% of Si's, and 10% of H's). ", "in_order": [{"state": "the surface before the step", "is": "a minimum", "lengths_Å": {"Al100–O114": 1.94, "Al110–O114": 1.83}, "stiff_vibrations_per_cm": [3807], "bonded_neighbours_Å": {"Al100": "O92 1.89, O86 1.89, O81 1.89, O128 1.92, O121 1.93, O114 1.94", "Al110": "O129 1.82, O124 1.82, O114 1.83, O93 1.91, O89 1.94, O81 1.95"}, "bader_charges_e": {"Al100": 2.52, "Al110": 2.51, "O114": -1.45}, "gap_eV": {"r²SCAN+rVV10": 4.97, "HSE06-D3(BJ)": 5.65}, "band_edges_from_the_vacuum_eV": {"r²SCAN+rVV10": {"highest_filled": -5.57, "lowest_empty": -0.6}, "HSE06-D3(BJ)": {"highest_filled": -6.32, "lowest_empty": -0.67}}, "dipole_e_Å": 0.85}, {"state": "the arriving gas", "is": "a molecule of NH₃", "lengths_Å": {"N155–H156": 1.01}, "stiff_vibrations_per_cm": [1663, 1665, 3449, 3570, 3574], "bonded_neighbours_Å": {"N155": "H157 1.01, H156 1.01, H158 1.01", "H156": "N155 1.01"}, "bader_charges_e": {"N155": -1.23, "H156": 0.41}, "homo_lumo_gap_eV": {"r²SCAN+rVV10": 6.21, "HSE06-D3(BJ)": 6.75}}, {"state": "the adsorbed complex", "is": "a minimum off the path, the lowest that was found with the gas whole, which may lie at another site", "energy_eV": -0.56, "lengths_Å": {"N155–H156": 1.02, "N155–H138": 1.8, "H156–O131": 2.33}, "stiff_vibrations_per_cm": [1630, 1671, 3421, 3532, 3582, 3818], "bonded_neighbours_Å": {"O131": "H154 0.97, Al112 1.83, Al103 1.91", "H138": "O117 0.99", "N155": "H158 1.01, H156 1.02, H157 1.02", "H156": "N155 1.02"}, "bader_charges_e": {"O131": -1.5, "H138": 0.66, "N155": -1.31, "H156": 0.46, "sum over the atoms from the gas": 0.04}, "gap_eV": {"r²SCAN+rVV10": 5.16, "HSE06-D3(BJ)": 5.84}, "dipole_e_Å": 0.73}, {"state": "the path's start", "is": "a minimum", "energy_eV": 1.52, "lengths_Å": {"H156–O114": 2.99, "Al110–N155": 2.0, "N155–H156": 1.01, "Al100–O114": 3.51, "Al110–O114": 1.7}, "other_bonds_since_the_reactants": "O81–Al110, O89–Al110 and O93–Al110 parted"}, {"state": "the saddle", "is": "a saddle", "energy_eV": 2.4, "lengths_Å": {"H156–O114": 1.17, "Al110–N155": 1.91, "N155–H156": 1.4, "Al100–O114": 3.23, "Al110–O114": 1.81}, "angles_deg": {"N155–H156–O114": 134, "Al100–O114–H156": 141, "Al110–O114–H156": 77, "H156–N155–Al110": 69, "O114–Al110–N155": 79}, "imaginary_wavenumber_per_cm": 1041, "stiff_vibrations_per_cm": [1398, 1565, 1920, 3168, 3505, 3588], "bonded_neighbours_Å": {"Al100": "O81 1.74, O92 1.80, O86 1.84, O128 1.94, O121 1.96", "Al110": "O124 1.73, O129 1.73, O114 1.81, N155 1.91, H156 1.93", "O114": "H135 0.99, H156 1.17, Al110 1.81", "N155": "H158 1.01, H157 1.01, Al110 1.91", "H156": "O114 1.17, Al110 1.93"}, "bader_charges_e": {"Al100": 2.5, "Al110": 2.48, "O114": -1.45, "N155": -1.52, "H156": 0.59}, "gap_eV": {"r²SCAN+rVV10": 4.06, "HSE06-D3(BJ)": 4.77}, "dipole_e_Å": 1.21, "other_bonds_since_the_reactants": "O81–Al110, O89–Al110 and O93–Al110 parted"}, {"state": "the path's end", "is": "a minimum", "energy_eV": 2.12, "lengths_Å": {"H156–O114": 0.97, "Al110–N155": 1.81, "N155–H156": 2.37, "Al100–O114": 3.26, "Al110–O114": 1.87}, "stiff_vibrations_per_cm": [1568, 1673, 2589, 3526, 3603, 3696], "bonded_neighbours_Å": {"Al100": "O81 1.73, O92 1.80, O86 1.83, O128 1.94, O121 1.99", "Al110": "O129 1.74, O124 1.74, O114 1.87, N155 1.81", "O114": "H156 0.97, H135 1.03, Al110 1.87", "N155": "H158 1.01, H157 1.01, Al110 1.81", "H156": "O114 0.97"}, "bader_charges_e": {"Al100": 2.49, "Al110": 2.47, "O114": -1.42, "N155": -1.62, "H156": 0.68}, "gap_eV": {"r²SCAN+rVV10": 4.04, "HSE06-D3(BJ)": 4.77}, "dipole_e_Å": 1.11, "other_bonds_since_the_reactants": "O81–Al110, O89–Al110 and O93–Al110 parted"}, {"state": "the surface after the step", "is": "a minimum", "lengths_Å": {"Al110–N155": 1.78}, "stiff_vibrations_per_cm": [1564, 3559, 3639], "bonded_neighbours_Å": {"Al100": "O81 1.75, O92 1.83, O86 1.86, O121 1.87, O128 1.92", "Al110": "O129 1.73, O124 1.75, O117 1.87, N155 1.78", "N155": "H158 1.01, H157 1.01, Al110 1.78"}, "bader_charges_e": {"Al100": 2.5, "Al110": 2.47, "N155": -1.63}, "gap_eV": {"r²SCAN+rVV10": 4.33, "HSE06-D3(BJ)": 5.08}, "band_edges_from_the_vacuum_eV": {"r²SCAN+rVV10": {"highest_filled": -5.11, "lowest_empty": -0.78}, "HSE06-D3(BJ)": {"highest_filled": -5.9, "lowest_empty": -0.82}}, "dipole_e_Å": 0.9, "other_bonds_since_the_reactants": "Al110–O117 formed, and O81–Al110, O89–Al110 and O93–Al110 parted"}, {"state": "the leaving gas", "is": "a molecule of H₂O", "lengths_Å": {"H156–O114": 0.96}, "stiff_vibrations_per_cm": [1636, 3785, 3888], "bonded_neighbours_Å": {"O114": "H135 0.96, H156 0.96", "H156": "O114 0.96"}, "bader_charges_e": {"O114": -1.25, "H156": 0.62}, "homo_lumo_gap_eV": {"r²SCAN+rVV10": 7.19, "HSE06-D3(BJ)": 7.95}}]}, "structures": {"about": "Positions in Å of the reacting groups and the atoms that hold them, with the vacuum along +z. The slab is periodic in its plane, so two bonded atoms may be printed a cell apart. The minima and saddles are r²SCAN+rVV10's."}, "notes_on_the_results": {"doubts": ["The path's start lies 2.08 eV above the adsorbed complex. No path up to it was converged, so a higher saddle may lie there. Or a much easier way may start from that complex.", "This path's product lies 2.1 eV above the lowest that was found in r²SCAN+rVV10, so the rise to it is this path's alone, and the step's may be far lower."]}, "run_times": ["search for the step's paths with the learned potential PET-MAD and D3(BJ) (158 atoms): 8,768 s on 16 vCPUs (Intel Xeon).", "first guesses at the step's saddles with the learned potential PET-MAD and D3(BJ) (158 atoms): 506 s on 16 vCPUs (AMD EPYC).", "searches for saddles and their ends with a learned potential, and not DFT, 3 runs (158 atoms): 29 to 403 s each on one shared H100.", "turning groups about their bonds, with no energies: 3 s on 4 vCPUs (AMD EPYC).", "relaxations with a learned potential, and not DFT, 2 runs (155 to 158 atoms): 45 to 49 s each on one shared H100.", "checks of the proposed structures with the learned potential PET-MAD and D3(BJ), 2 runs (158 atoms): 31 to 974 s each on 8 vCPUs (AMD EPYC).", "r²SCAN+rVV10 relaxation in VASP, with the learned potential PET-MAD choosing the steps, 13 runs (154 to 158 atoms): 374 to 1,748 s each on 32 vCPUs (AMD EPYC, Intel Xeon).", "r²SCAN+rVV10 single point in VASP, after a rough start in RPBE, 17 runs (154 to 158 atoms): 253 to 1,007 s each on 32 vCPUs (AMD EPYC, Intel Xeon).", "r²SCAN+rVV10 relaxation of a molecule in VASP, with the learned potential PET-MAD choosing the steps, 2 runs (3 to 4 atoms): 89 to 134 s each on 8 vCPUs (AMD EPYC).", "r²SCAN+rVV10 single point of a molecule in VASP, after a rough start in RPBE, 2 runs (3 to 4 atoms): 110 to 120 s each on 8 vCPUs (AMD EPYC).", "r²SCAN+rVV10 search for saddles and their ends in VASP, with the learned potential PET-MAD choosing the steps (158 atoms): 6,684 s on 32 vCPUs (AMD EPYC).", "r²SCAN+rVV10 relaxation in VASP, by a preconditioned L-BFGS (158 atoms): 2,444 s on 32 vCPUs (AMD EPYC).", "search for the lowest product with the learned potential PET-MAD and D3(BJ) (158 atoms): 373 s on 16 vCPUs (AMD EPYC).", "rev-vdW-DF2 single point in VASP, after a rough start in RPBE, 6 runs (154 to 158 atoms): 293 to 967 s each on 16 vCPUs (AMD EPYC).", "RPBE single point in VASP, after a rough start in RPBE, 6 runs (154 to 158 atoms): 199 to 249 s each on 16 vCPUs (AMD EPYC, Intel Xeon).", "HSE06-D3(BJ) single point in VASP, after a rough start in RPBE, 6 runs (154 to 158 atoms): 907 to 2,200 s each on 32 vCPUs (AMD EPYC).", "rev-vdW-DF2 single point of a molecule in VASP, after a rough start in RPBE, 2 runs (3 to 4 atoms): 30 to 33 s each on 8 vCPUs (AMD EPYC, Intel Xeon).", "RPBE single point of a molecule in VASP, after a rough start in RPBE, 2 runs (3 to 4 atoms): 15 to 17 s each on 8 vCPUs (AMD EPYC, Intel Xeon).", "HSE06-D3(BJ) single point of a molecule in VASP, after a rough start in RPBE, 2 runs (3 to 4 atoms): 26 to 31 s each on 8 vCPUs (AMD EPYC, Intel Xeon).", "r²SCAN+rVV10 force constants by finite differences in VASP, 5 runs (154 to 158 atoms): 8,434 to 12,957 s each on 32 vCPUs (AMD EPYC, Intel Xeon).", "r²SCAN+rVV10 force constants by finite differences in VASP, 2 runs (3 to 4 atoms): 446 to 578 s each on 8 vCPUs (AMD EPYC, Intel Xeon)."]}